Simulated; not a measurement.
{"formula": "BaSn2O3", "space_group": "Pnn2", "property": "band gap under pressure", "method": {"name": "r²SCAN, from cells of slightly less and more volume with the shape and atoms relaxed, at 0 K", "program": "dft", "known_error": "In our tests of r²SCAN on nine mostly stiff crystals without moments, the gap's dE/d ln V was on average 1.0 eV from the measured one and its dE/dP 7 meV per GPa, though a soft crystal's error per GPa can be many times that."}, "notes": ["The slopes leave out spin–orbit coupling, which can change them."], "caution": "Some of these results are doubtful; see the notes after them.", "structure": {"cell": {"a": 5.822, "b": 10.691, "c": 8.25}, "sites": [["Ba", "2a", 0, 0, 0], ["Ba", "2a", 0, 0, 0.4931], ["Sn", "4c", 0.0041, 0.3203, 0.7409], ["Sn", "4c", 0.0288, 0.3261, 0.2202], ["O", "4c", 0.087, 0.3442, 0.977], ["O", "4c", 0.1229, 0.8618, 0.7579], ["O", "4c", 0.1496, 0.1411, 0.2463]], "relaxed_in": "r²SCAN", "starting_structure": "a calculated one from the Open Quantum Materials Database"}, "values": {"gap_slope_with_pressure_meV_per_GPa": -85.6, "gap_slope_with_log_volume_eV": 3.55, "least_direct_gap_slope_with_log_volume_eV": 3.86, "hydrostatic_bulk_modulus_GPa": 41.4}, "ground_state": {"method": "r²SCAN", "program": "dft", "energy_above_hull_meV_per_atom": 98, "band_gap_eV": 0.9, "band_gap_with_spin_orbit_eV": 0.9, "magnetic_order": "none"}, "notes_on_the_results": {"notes": ["With 2% less and more volume (steps of 0.02 in ln V), and the shape and atoms relaxed, the pressure changes by +0.87 and −0.79 GPa, which is a bulk modulus of 41.4 GPa. Each 1% of volume changes a by 0.48%, b by 0.30% and c by 0.22%.", "The r²SCAN gap changes by −71 meV when squeezed and by +70 meV when stretched, so dE/d ln V is 3.55 eV and dE/dP is −85.6 meV per GPa.", "The least direct gap changes by −79 meV when squeezed and by +75 meV when stretched, so its dE/d ln V is 3.86 eV and its dE/dP is −93.3 meV per GPa.", "A small strain leads to a lower energy, so the structure may be unstable, and these results are for it with its symmetry kept.", "The remaining notes are on the crystal's structure and ground state.", "Another structure of this formula, one from OQMD in space group C2/c, lies 15 meV per atom below the crystal.", "At its size, the gap in r²SCAN is typically 20 to 40% too narrow, by our tests, and can be under half the real one."]}, "run_times": {"this_property": ["r²SCAN relaxation in a fixed cell, 8 runs (24 atoms, 80 k-points): from 21 s (3 steps) to 64 s (4 steps) on 16 vCPUs, summing to 5.6 min.", "r²SCAN single point with band energies, 3 runs (24 atoms, bands at 54 k-points): from 23 s (54 k-points) to 42 s (24 k-points) on 16 vCPUs, summing to 96 s.", "Together these used 1.9 vCPU-hours."]}}